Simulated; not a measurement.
{"formula": "Mg2MnTaO6", "space_group": "P1", "property": "electric field gradients and quadrupole couplings", "method": {"name": "r²SCAN+U (U = 1.7 eV on Mn)", "program": "dft", "known_error": "In our tests on 74 crystals, none a known magnet or with a U, 83 quadrupole couplings lay typically 10% from the measured ones, but small ones can be far off, and in four salts with nearly degenerate d orbitals Fe's Mössbauer splittings were mostly 1.6 to 3 times too large."}, "notes": ["The gradients are for atoms at rest. Vzz is the tensor's principal value of largest size. A coupling is the size of eQVzz/h, for the isotope's tabulated quadrupole moment Q (Stone, IAEA, INDC(NDS)-0833, 2021). A site's number counts its element's sites in the structure's order.", "Spin–orbit coupling is left out, which can move the gradients at and beside Ta. In our tests it moved some heavy elements' by next to nothing, and Bi's in Bi₂Se₃ by over half.", "The gradients are those of the magnetic state, whose order, uneven filling of the orbitals or slight distortion can give a site a gradient or an asymmetry that the structure's symmetry forbids. Where it makes a site's atoms differ, the largest is given. An NQR line leaves out the hyperfine field of that order, which would split it.", "The remaining notes are on the crystal's structure and ground state.", "In our tests on oxides, the gap in r²SCAN with a U missed measured ones by 0.5 eV on average, and was about as often too wide as too narrow.", "r²SCAN+U can choose the wrong magnetic order, or give one to a crystal that really has none."], "caution": "Some of these results are doubtful; see the notes after them.", "values": {"sites": {"Mg1": {"Vzz_1e21_V_per_m2": 1.4, "asymmetry": 0.29, "isotope": "25Mg", "quadrupole_coupling_size_MHz": 6.76, "highest_NQR_line_MHz": 1.99}, "Mg2": {"Vzz_1e21_V_per_m2": 1.31, "asymmetry": 0.03, "isotope": "25Mg", "quadrupole_coupling_size_MHz": 6.32, "highest_NQR_line_MHz": 1.9}, "Mn": {"Vzz_1e21_V_per_m2": -4.26, "asymmetry": 0.19, "Vzz_axis": "at 87° to its shortest bond (to O)", "isotope": "55Mn", "quadrupole_coupling_size_MHz": 34.0, "highest_NQR_line_MHz": 10.1}, "Ta": {"Vzz_1e21_V_per_m2": -20.6, "asymmetry": 0.19, "isotope": "181Ta", "quadrupole_coupling_size_MHz": 1577, "highest_NQR_line_MHz": 337}, "O1": {"Vzz_1e21_V_per_m2": 3.89, "asymmetry": 0.41, "isotope": "17O", "quadrupole_coupling_size_MHz": 2.41, "highest_NQR_line_MHz": 0.7}, "O2": {"Vzz_1e21_V_per_m2": 6.09, "asymmetry": 0.38, "isotope": "17O", "quadrupole_coupling_size_MHz": 3.77, "highest_NQR_line_MHz": 1.1}, "O3": {"Vzz_1e21_V_per_m2": 3.99, "asymmetry": 0.69, "isotope": "17O", "quadrupole_coupling_size_MHz": 2.47, "highest_NQR_line_MHz": 0.687}, "O4": {"Vzz_1e21_V_per_m2": 5.83, "asymmetry": 0.18, "isotope": "17O", "quadrupole_coupling_size_MHz": 3.61, "highest_NQR_line_MHz": 1.08}, "O5": {"Vzz_1e21_V_per_m2": -2.47, "asymmetry": 0.2, "isotope": "17O", "quadrupole_coupling_size_MHz": 1.53, "highest_NQR_line_MHz": 0.454}, "O6": {"Vzz_1e21_V_per_m2": 2.75, "asymmetry": 0.83, "isotope": "17O", "quadrupole_coupling_size_MHz": 1.7, "highest_NQR_line_MHz": 0.463}}}, "structure": {"cell": {"a": 5.047, "b": 5.168, "c": 5.405, "alpha": 62.71, "beta": 89.7, "gamma": 61.67}, "sites": [["Mg", "1a", 0, 0, 0], ["Mg", "1a", 0.4957, 0.9979, 0.507], ["Mn", "1a", 0.2809, 0.429, 0.8741], ["Ta", "1a", 0.7842, 0.4231, 0.3769], ["O", "1a", 0.073, 0.2521, 0.1678], ["O", "1a", 0.1808, 0.2471, 0.6768], ["O", "1a", 0.4099, 0.5234, 0.1594], ["O", "1a", 0.5608, 0.526, 0.669], ["O", "1a", 0.7065, 0.8772, 0.2028], ["O", "1a", 0.8854, 0.9477, 0.6644]], "relaxed_in": "r²SCAN+U (U = 1.7 eV on Mn)", "starting_structure": "a calculated one from the Alexandria database"}, "ground_state": {"method": "r²SCAN+U", "program": "dft", "energy_above_hull_meV_per_atom": 44, "magnetic_order": "ferromagnetic", "kind_of_order_is_decided_in_this_method": false}, "notes_on_the_results": {"notes": ["By Löwdin's projections, Mn's d orbitals hold 5.01 electrons, and dxy + dx²−y² − (dxz + dyz)/2 − dz² is −0.41, with z along the axis of Vzz. These counts move charge from anions to cations, so they compare only between sites with like neighbours, and to about 0.03 electron. A positive imbalance makes Vzz more positive, but uneven p orbitals, which aren't counted, often outweigh it.", "Where the asymmetry is near 1, Vzz's sign and axis say little.", "The remaining notes are on the crystal's structure and ground state.", "The magnetic order is undecided, since the lowest states are too close to rank with confidence.", "The gap depends on the order: in r²SCAN+U and on the same k-points, another state, with opposed spins and no net moment, has a gap that is 0.42 eV wider.", "The electrons with a U may settle in several states, and this is the lowest that a search found in this cell."]}, "run_times": {"this_property": ["r²SCAN+U single point with electric field gradients (10 atoms, 384 k-points, spin-polarised): 50 s on 16 vCPUs (AMD EPYC).", "r²SCAN+U single point (10 atoms, 384 k-points, spin-polarised): 50 s on 16 vCPUs (AMD EPYC).", "Together these used 27 vCPU-minutes."]}}